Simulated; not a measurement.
{"formula": "Sc4Au5Al", "space_group": "P4/mmm", "property": "optical response and colour of a metal", "method": {"name": "r²SCAN", "program": "dft", "known_error": "In our tests on 21 metals, its reflectance near 633 nm missed the measured one by 4 percentage points in the median, but by 19 to 28 in copper, TiN and AuAl₂, and in an earlier test by 38 in VN."}, "notes": ["The spectrum is that of independent particles, without local fields or spin–orbit coupling. The free electrons' damping isn't calculated, but taken as 0.1 eV. The transitions between bands are smeared by 0.1 eV, and their lifetimes, which would smooth peaks and dips, are left out.", "A reflectance is a flat surface's at normal incidence, and the colour is that of its mirror reflection in daylight. They and ε are means over polarisations. The film is free-standing and has that mean ε, and the sunlight is AM1.5G. The sphere is far smaller than the wavelength, and a value for a range is a mean over photon energy.", "r²SCAN puts the filled d bands of Au too high, so any transitions from them begin too low, in a true metal by some tenths of an eV.", "The lowest plasmon is taken as the first energy at which ε₁ rises through zero with an ε₂ under 2, or under 5 if that zero is sharp. The strongest peak of energy loss can lie far higher. Over 8 eV ε₁ often grazes zero, so the plasmon can be many eV wide, and another zero could have counted. Its energy hasn't been tested against measurement."], "structure": {"cell": {"a": 3.356, "c": 16.62}, "sites": [["Sc", "2g", 0, 0, 0.1026], ["Sc", "2g", 0, 0, 0.3087], ["Au", "1c", 0.5, 0.5, 0], ["Au", "2h", 0.5, 0.5, 0.2051], ["Au", "2h", 0.5, 0.5, 0.4087], ["Al", "1b", 0, 0, 0.5]], "relaxed_in": "r²SCAN", "starting_structure": "a calculated one from the Alexandria database"}, "values": {"unscreened_plasma_energy_of_free_electrons_eV": 5.01, "least_unscreened_plasma_energy_over_polarisations_eV": 4.28, "polarisation_of_plasmon_and_onset": "across c", "lowest_plasmon_eV": 12.14, "interband_onset_eV": null, "reflectance_percent": {"450 nm": 37, "550 nm": 48, "633 nm": 59, "650 nm": 61}, "permittivity_at_633_nm": {"ε1": -6.5, "ε2": 10}, "interband_ε2": {"0.5 eV": 86, "0.75 eV": 40, "1 eV": 27, "1.25 eV": 18, "1.5 eV": 15, "2 eV": 9.5, "3 eV": 8.1, "5 eV": 7.8}, "plasmonic_quality_−ε1/ε2_at_633_nm": 0.64, "colour_CIELAB": {"L*": 76, "a*": 4, "b*": 14, "C*": 14}, "sunlight_absorbed_by_an_opaque_piece_percent": 38, "daylight_through_a_10_nm_film_percent": 43, "width_of_hyperbolic_range_eV": 0.0, "absorption_of_a_small_sphere_in_water_um2_per_um3": {"400 to 700 nm": 26, "700 to 1350 nm": 5.9}, "mean_interband_ε2_from_800_to_2500_nm": 32}, "ground_state": {"method": "r²SCAN", "program": "dft", "energy_above_hull_meV_per_atom": 90, "magnetic_order": "none"}, "notes_on_the_results": {"notes": ["The free electrons' plasma energy is 5.01 eV (5.3 across c and 4.3 along c). The plasmon is given for light polarised across c, where the crystal conducts best. That polarisation's ε₁ first rises through zero at 2.71 eV, but with an ε₂ of 8.1 that is too damped to count as a plasmon. The lowest zero that is sharp, or has little loss, is the plasmon at 12.14 eV.", "Up to 8 eV, the mean ε₂ of the transitions between bands has a local peak of 10 at 5.4 eV. For light polarised across c, the ε₂ of the transitions between bands is already over 1 at 0.3 eV, the lowest energy that is looked at, so no onset is given. A clear window, in which it stays under 1 just above the plasmon, is looked for only where the plasmon lies under 5 eV.", "At 633 nm, depending on the polarisation, it reflects 62% across c and 53% along c, a contrast of 9 points.", "The absorption of a small sphere of it in water has no strong, clear peak between 0.5 and 5 eV. The sphere's plasmon needs ε₁ near −3.5 and a small ε₂.", "From 5.44 eV to 5.66 eV, ε₁ is negative for one polarisation and positive for another, and that is the widest of several such stretches. But to count as hyperbolic it has to be larger in size than ε₂ in both, and no such range is 0.05 eV wide. Within that stretch it comes nearest at 5.56 eV, where ε is 0.85 + 10i across c and −0.44 + 9.4i along c."]}, "run_times": {"this_property": ["r²SCAN single point with independent-particle optics (10 atoms, 324 k-points, 162-point k-mesh for the optics, 150 bands, k·p interpolation between the k-points): 67 s on 4 vCPUs (AMD EPYC)."]}}